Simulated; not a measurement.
{"step": "BH2N(CH3)2* → N(CH3)2* + BH2*", "face": "Mo(111)", "about": "Part of a network of reactions for the thermal atomic layer deposition of Mo on itself. The slab was cut from the crystal at rev-vdW-DF2's lattice (a = 3.149 Å), and is 9.7 Å thick, with its lowest 50% of atoms held. In rev-vdW-DF2 its surface energy is 8% above that of the lowest face that was tried, (110). In rev-vdW-DF2's tests of this slab with Cl, CO and an adatom, a finer k-mesh than the energies' moved an energy of adsorption by up to 0.03 eV (1.5%), a wider cell (where the site was the same) by 0.010 eV (0.6%), and more held layers by 0.06 eV (3.7%), where the percentages are of those energies' mean size.", "method": "Plane-wave PAW DFT in our DFT code. rev-vdW-DF2 made the structures and vibrations, from starts that learned potentials proposed, and r²SCAN+rVV10, optB88-vdW and RPBE are single points on those structures. optB88-vdW is close kin to rev-vdW-DF2, so their agreement shows little, and RPBE has no dispersion, so it binds large fragments too weakly. A star marks what is adsorbed. Each fragment is alone in its cell on a clean face, where a film that grows is crowded and rough. Energies are electronic, with no zero-point energy unless they say so. The slab is Mo84, with its lowest 42 atoms held, in a cell of 1.20 nm² by 27.5 Å, with a dipole correction. Its k-mesh is 2×2 shifted for structures and 3×3 shifted for energies, which are extrapolated from a Gaussian smearing of 0.2 eV. Each energy had a search for lower electronic states. rev-vdW-DF2's also tested for a magnet, and the other methods have spin only where it found one. Wavenumbers are with the slab held still, so by the reduced mass the stretch of a bond to one of its atoms is too low, by up to about half where that atom is much the lighter. Reactants and products are each at their lowest found, and apart, from runs that aren't among those timed here. Free molecules and solids were relaxed in rev-vdW-DF2 too, in cells and meshes of their own, and each method has one cutoff for them and the slab. Atoms count as bonded within 1.22 times the sum of their covalent radii plus 0.1 Å, and hollows of different stacking aren't told apart.", "search": "The learned potential PET-MAD began 18 scans and 40 guesses with the bonds half made, and refined the lowest, which it also tried at 24 other places. Another learned potential climbed from 32 copies of the lowest tops. DFT tried 2 of the lowest paths, and a lower one may exist. Moves between sites and conformers are taken to be faster than the step. One calculator jumped between all these structures, which is the likely cause of any warning on its trajectory's energy.", "known_errors": ["Against 15 barriers of small molecules on Ru, Rh, Ir and NiAl, derived from measurements (three are those of functionals that match molecular beams, one of them RPBE), the mean absolute error was 0.41 eV (46% of the mean size) in rev-vdW-DF2, 0.50 (55%) in r²SCAN+rVV10, 0.35 (39%) in optB88-vdW and 0.16 (18%) in RPBE. On average rev-vdW-DF2 put the 7 from the gas 0.56 eV (77%) too low, the 5 splittings on the surface 0.29 eV (31%) too low and the 3 recombinations 0.28 eV (22%) too high. In rev-vdW-DF2, 29 differences between them of over 0.2 eV (0.87 on average) were 58% off, and 86% had the right sign. So rev-vdW-DF2 missed our pass mark (0.2 eV and 25%, with differences under 50% off and 85% right in sign). RPBE met it. Trends between faces are barely tested. No measured case had a halogen, a precursor or a large ligand, or was on Mo or a silicide.", "A random 162 steps were searched again on PET-MAD alone, about three times as hard and from another seed. In rev-vdW-DF2 its top was over 0.1 eV lower (about 14% of a typical barrier) in 24, and that much higher in 11. Only 10 of the lower ones were converged saddles that lead to the products, and those were at most 0.5 eV lower.", "As a test of the program alone, VASP made r²SCAN+rVV10 single points on the same structures for 1099 steps of smaller fragments without spin. Its barriers differed from our DFT code's by a mean 0.004 eV (0.6% of their mean size), and by at most 0.03."], "outcome": "The top is a saddle that was converged on DFT's forces, with a negative curvature along its mode. DFT relaxations from its two sides gave the structures before and after it. Those could stop at 0.05 eV/Å, so either may be a shelf and no true minimum.", "top_above_the_reactants_eV": {"rev-vdW-DF2": 0.55, "r²SCAN+rVV10": 0.59, "optB88-vdW": 0.55, "RPBE": 0.43, "range": "0.16 eV, 30% of their mean size (0.04 eV without RPBE)"}, "top_above_the_free_molecule_eV": {"rev-vdW-DF2": -1.37, "r²SCAN+rVV10": -1.63, "optB88-vdW": -1.24, "RPBE": -0.34, "range": "1.29 eV, 113% of their mean size (0.39 eV without RPBE)", "signs": "agree"}, "reaction_energy_eV": {"rev-vdW-DF2": -0.28, "r²SCAN+rVV10": -0.42, "optB88-vdW": -0.27, "RPBE": -0.26, "range": "0.16 eV, 52% of their mean size (0.15 eV without RPBE)", "signs": "agree"}, "rates": {"about": "By transition-state theory, at kT/h over the highest in free energy of the top and the two sides, with no tunnelling, diffusion or count of equivalent paths. Where two fragments meet, a constant is per site, and is to be multiplied by both coverages. The adsorbate's atoms vibrate harmonically on a rigid slab, with imaginary modes and those under 50 cm⁻¹ raised to that, which understates the entropy of what is loosely bound.", "°C": [200, 300, 400], "forward": {"rev-vdW-DF2_zero_point_change_to_the_top_eV": -0.07, "rev-vdW-DF2_prefactor_over_the_top_at_300_°C_per_s": "1.7e+13", "log10_rate_constant_per_s": {"rev-vdW-DF2": [8.0, 9.0, 9.7], "r²SCAN+rVV10": [7.6, 8.7, 9.4], "optB88-vdW": [8.0, 9.0, 9.7], "RPBE": [9.3, 10.0, 10.6], "range": [1.7, 1.3, 1.2], "range_without_RPBE": [0.4, 0.3, 0.3]}}, "backward": {"rev-vdW-DF2_zero_point_change_to_the_top_eV": 0.03, "rev-vdW-DF2_prefactor_over_the_top_at_300_°C_per_s": "4.2e+12", "log10_rate_constant_per_s": {"rev-vdW-DF2": [3.5, 5.1, 6.2], "r²SCAN+rVV10": [1.6, 3.5, 4.9], "optB88-vdW": [3.7, 5.2, 6.3], "RPBE": [5.0, 6.3, 7.2], "range": [3.4, 2.8, 2.3], "range_without_RPBE": [2.1, 1.7, 1.4]}}, "from_the_gas": {"about": "Of an ideal gas that is trapped at every collision, and then either leaves or takes this step, on 15 sites a nm².", "collisions_per_site_and_s_at_10_Pa": [11000.0, 9700.0, 9000.0], "log10_chance_per_collision": {"rev-vdW-DF2": [0.0, 0.0, 0.0], "r²SCAN+rVV10": [0.0, 0.0, 0.0], "optB88-vdW": [0.0, 0.0, 0.0], "RPBE": [-0.3, -0.8, -1.2], "range": [0.3, 0.8, 1.2], "range_without_RPBE": [0.0, 0.0, 0.0]}}}, "in_rev-vdW-DF2": {"apart": {"BH2N(CH3)2*": "B to 4 Mo; H to 1 Mo (×2); N to 1 Mo", "BH2*": "B to 4 Mo; H to 1 Mo (×2)", "N(CH3)2*": "N to 2 Mo"}, "along_the_path": {"before": {"eV_against_the_top_on_the_structures_mesh": -0.53, "parting_B1–N4_Å": 1.58, "bonded": "B to 4 Mo; H to 1 Mo (×2); N to 1 Mo"}, "top": {"eV_against_the_top_on_the_structures_mesh": 0.0, "parting_B1–N4_Å": 2.21, "bonded": "B to 4 Mo; H to 1 Mo (×2); N to 1 Mo"}, "after": {"eV_against_the_top_on_the_structures_mesh": -0.46, "parting_B1–N4_Å": 3.64, "bonded": "B to 4 Mo; H to 1 Mo (×2); N to 1 Mo"}}, "at_the_top": {"bonds_to_the_slab_Å": {"B1–Mo(s)": [2.28, 2.51, 2.52, 2.69], "H2–Mo(s)": [1.96], "H3–Mo(s)": [1.96], "N4–Mo(s)": [2.07]}, "own_bonds_Å": {"B1–H2": 1.3, "B1–H3": 1.3, "N4–C5": 1.46, "N4–C9": 1.46}, "bader_charge_e": -0.99, "bader_charges_e": {"B1": 0.55, "N4": -1.07, "C5": 0.32, "C9": 0.32}, "work_function_eV": {"clean": 4.27, "with_it": 3.93}, "d_band_centre_of_the_bonded_atoms_when_clean_eV": -0.14, "largest_move_of_a_slab_atom_Å": 0.17, "wavenumbers_cm-1": "307i 65 112 127 198 213 223 259 299 366 447 505 588 764 907 1021 1057 1098 1111 1129 1203 1362 1376 1397 1405 1420 1424 1442 1819 1835 2865 2868 2929 2933 2947 2953", "structure_Å": "B1 0.00 0.00 0.74; H2 -0.60 -0.89 1.47; H3 -0.24 1.05 1.46; N4 1.77 -0.32 2.02; C5 1.49 -1.49 2.86; H6 2.37 -1.74 3.48; H7 0.64 -1.29 3.54; H8 1.26 -2.36 2.24; C9 1.94 0.87 2.84; H10 1.08 1.01 3.53; H11 2.03 1.77 2.21; H12 2.86 0.80 3.45; Mo(s) 0.17 -0.03 -1.53; Mo(s) 2.57 -0.49 0.12; Mo(s) -1.47 -1.91 0.04; Mo(s) -0.66 2.33 0.03"}}, "notes": ["No barrier was sought between the gas and its adsorbed state."], "run_times": ["a search for a fragment's poses with the learned potential PET-MAD (96 atoms): 588 s on 16 vCPUs (Intel Xeon).", "a search for a step's saddles with the learned potential PET-MAD (96 atoms): 353 s on 16 vCPUs (AMD EPYC).", "rev-vdW-DF2 search for a saddle and its ends in our DFT code, with the learned potential PET-MAD choosing the steps (96 atoms): 2,859 s on 16 vCPUs (Intel Xeon).", "rev-vdW-DF2 relaxation of a slab in our DFT code (84 atoms): 71 s on 16 vCPUs (Intel Xeon).", "rev-vdW-DF2 single point on a slab in our DFT code, with a search for lower electronic states, 3 runs (84 to 96 atoms): 73 to 1,770 s each on 16 vCPUs (AMD EPYC, Intel Xeon).", "r²SCAN+rVV10 single point on a slab in our DFT code, with a search for lower electronic states, 2 runs (84 to 96 atoms): 220 to 318 s each on 16 vCPUs (AMD EPYC).", "optB88-vdW single point on a slab in our DFT code, with a search for lower electronic states, 2 runs (84 to 96 atoms): 70 to 158 s each on 16 vCPUs (AMD EPYC, Intel Xeon).", "RPBE single point on a slab in our DFT code, with a search for lower electronic states, 2 runs (84 to 96 atoms): 76 to 80 s each on 16 vCPUs (AMD EPYC).", "searches for saddles and their ends with a learned potential, and not DFT (96 atoms): 37 s on one shared H100.", "rev-vdW-DF2 force constants of an adsorbate by finite differences in our DFT code, 2 runs (96 atoms): 852 to 1,089 s each on 16 vCPUs (AMD EPYC, Intel Xeon)."]}